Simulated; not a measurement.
{"formula": "Zr5Ge3", "space_group": "P6_3/mcm", "property": "surface energy and work function", "of": {"face": "(0 0 0 1)", "terminations": ["Zr3Ge3, with 2 Zr at 1.40 Å beneath it as cut", "2 Zr, with Zr3Ge3 at 1.40 Å beneath it as cut"]}, "method": {"name": "r²SCAN on a slab", "program": "dft", "known_error": "In our r²SCAN tests, work functions were 0.2 eV too low on average and up to 0.7 (37 faces of 16 crystals), and five elements' mean surface energies within 21% of measurement; compounds' are untested."}, "notes": ["The surface stress is rough: in our test on one face of a metal, it went from 0.8 to 1.9 N/m with the mesh and the thickness.", "The cut breaks 24.7 Zr–Zr (2.81 to 3.48 Å) and 21.2 Zr–Ge (2.87 to 3.01 Å) bonds per nm², for the two new faces together.", "The slab's two sides differ, so its energy and stress are their means, and any pair of numbers is in the order of the terminations.", "The slab is bare and stoichiometric. A learned potential (PET-OMat) chose its cut and starting positions, from which r²SCAN relaxed it, with its middle held. A reconstruction may have been missed, and no other thickness was tried."], "values": {"mean_surface_energy_J_per_m2": 1.78, "work_function_eV": [3.99, 2.87], "mean_tensile_surface_stress_averaged_over_directions_N_per_m": 1.9, "outer_atoms_move_out_from_slab_middle_A": [{"Zr": -0.15, "Ge": 0.02}, {"Zr": -0.07}]}, "structure": {"cell": {"a": 8.085, "c": 5.613}, "sites": [["Zr", "4d", "1/3", "2/3", 0], ["Zr", "6g", 0.2541, 0, 0.25], ["Ge", "6g", 0.6126, 0, 0.25]], "relaxed_in": "r²SCAN", "starting_structure": "a calculated one from the Materials Project", "slab": {"atoms": 32, "thickness_A": 11.2, "surface_cell": {"a": 8.09, "b": 8.09, "gamma": 120.0}}}, "ground_state": {"method": "r²SCAN", "program": "dft", "energy_above_hull_meV_per_atom": 0, "magnetic_order": "none"}, "notes_on_the_results": {"notes": ["Another cut of this face gives 1.78 J/m²."]}, "run_times": {"this_property": ["The learned potential PET-OMat, first guess at the structure, which DFT may not use (16 atoms): 10 s on 4 vCPUs (AMD EPYC).", "The learned potential PET-OMat, screening and relaxations of candidate slabs, 3 runs (at most 112 atoms): from 45 s (1 face) to 1.8 min (11 faces) on 16 vCPUs, summing to 3.5 min.", "r²SCAN relaxation in a fixed cell, 5 runs (cell with vacuum): from 71 s (32 atoms, 35 k-points, 3 steps) to 9.3 min (48 atoms, 20 k-points, 6 steps) on 16 vCPUs, summing to 27 min.", "r²SCAN single point, 9 runs: from 14 s (16 atoms, 588 k-points) to 3.3 min (48 atoms, 42 k-points, cell with vacuum) on 16 vCPUs (AMD EPYC), summing to 12 min.", "Together these used 11 vCPU-hours.", "These runs were for 5 cuts of its faces together."]}}